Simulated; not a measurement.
{"formula": "CaY6S8", "space_group": "Fm-3m", "property": "Bader charges", "method": {"name": "r²SCAN, with Bader's analysis of the density", "program": "our DFT code", "known_error": "In our tests on over 100 crystals, our DFT code's and VASP's mean charges of an element differed by 0.01 e in the median, and by about 0.3 e at most, in perchlorates, where our DFT code's match a calculation with all the electrons."}, "notes": ["Sites are numbered by element in the order of the structure's list, and are given only where an element's atoms differ by 0.05 e or more.", "A Bader charge is not an oxidation state: in a salt it's usually smaller, and in an alloy it also counts how the atoms share the space.", "Our own script averages the atoms' charges, and gives any maximum of the density on a bond between two like atoms of a non-metal or metalloid to those atoms.", "Electrons between the atoms, as in an electride, count as an atom's unless the density has a maximum there."], "values": {"mean_charges_e": {"Ca": 1.45, "Y": 1.84, "S": -1.56}, "charges_of_unlike_sites_e": {"S1": -1.71, "S2": -1.51}, "mean_basin_volumes_Å3": {"Ca": 12.3, "Y": 15.1, "S": 29.2}}, "structure": {"cell": {"a": 11.048}, "sites": [["Ca", "4a", 0, 0, 0], ["Y", "24d", 0, 0.25, 0.25], ["S", "8c", 0.25, 0.25, 0.25], ["S", "24e", 0.2509, 0, 0]], "relaxed_in": "r²SCAN", "starting_structure": "a calculated one from the Alexandria database"}, "ground_state": {"method": "r²SCAN", "program": "our DFT code", "energy_above_hull_meV_per_atom": 11, "magnetic_order": "none"}, "run_times": {"this_property": ["Our DFT code, r²SCAN single point with Bader charges (15 atoms, 7×7×7 k-mesh): 23 s on 4 vCPUs (AMD EPYC)."]}}